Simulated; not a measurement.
{"formula": "MgBeO2", "space_group": "Pna2_1", "property": "point defect", "of": {"defect": "Li on Be's site"}, "method": {"name": "r²SCAN supercell at one k-point, searched from several starting structures in PBEsol, corrected for its size, and set against HSE06's band edges", "program": "VASP 6.6.1, with our DFT code for the band edges and the permittivity, and pydefect 0.10.1 for the correction", "known_error": "Twenty-four acceptors' levels were 0.26 eV from measured ones on average, and mostly too deep, and localised holes were up to 0.8 eV too deep; formation energies were 0.5 eV off for Schottky and Frenkel pairs, nearly all in halides, and a like calculation of neutral oxygen vacancies was 0.8 eV off."}, "notes": ["Charges from +3 to −1 were calculated, in a supercell of 128 atoms whose images lie 11.1 Å apart. There, at one mean-value k-point, away from Γ, VASP relaxed 17 defect structures with PBEsol, and then, with r²SCAN, the best at each charge that the defect held. A relaxation stops, often at its first step in the second functional, once it is predicted to gain under 4 meV more in the first or 8 meV in the second, and that gain is counted. One that runs out of steps may have up to 50 meV left. The size correction (after Kumagai and Oba) uses a static permittivity of 6.5 to 7.8 by axis.", "The remaining notes are on the crystal's structure and ground state.", "The gap in r²SCAN is typically 20 to 30% too narrow, by our tests."], "caution": "Some of these results are doubtful; see the notes after them.", "values": {"host_band_gap_eV": 6.55, "stable_charges": [0, -1], "further_charges_may_be_stable": true, "transition_levels": [{"charges": "0/-1", "above_valence_band_eV": 2.05, "below_conduction_band_eV": 4.5, "kind": "hole localised at the defect"}], "formation_energy_with_fermi_level_at_valence_band_top_eV": {"+1": 1.38, "0": 1.26, "-1": 3.31}, "formation_energy_with_fermi_level_in_mid_gap_eV": 0.04, "growth_for_these_energies": {"favours_the_defect": "most", "chemical_potentials_from_elements_at_0_K_eV": {"Li": -2.45, "Be": -4.86}, "in_equilibrium_with": ["the phases into which the crystal would decompose, in its place", "O₂ gas at 1000 K and 1 bar", "solid BeO from the Materials Project", "solid Li₂BeO₂ from our own calculations"]}, "unpaired_electrons": {"0": 1, "-1": 0}, "capture_of_a_carrier": {"charge_before": 0, "captures": "electron", "zero_phonon_line_eV": 4.5, "relaxation_energy_eV": 1.34, "mean_phonon_energy_meV": 84, "huang_rhys_factor": 16.0, "classical_barrier_to_nonradiative_capture_eV": 1.85, "emission_peak_if_radiative_eV": 3.15, "emission_width_at_300_K_eV": 0.82}}, "structure": {"cell": {"a": 5.135, "b": 6.017, "c": 4.679}, "sites": [["Mg", "4a", 0.099, 0.1213, 0], ["Be", "4a", 0.0703, 0.6247, 0.0152], ["O", "4a", 0.0468, 0.5982, 0.3634], ["O", "4a", 0.1083, 0.1504, 0.4261]], "relaxed_in": "r²SCAN", "starting_structure": "a calculated one from the Alexandria database"}, "ground_state": {"method": "r²SCAN", "program": "our DFT code", "energy_above_hull_meV_per_atom": 103, "magnetic_order": "none"}, "notes_on_the_results": {"notes": ["Aligned by the mean electrostatic potential, HSE06's valence-band top lies 0.84 eV below r²SCAN's, and its conduction-band bottom 0.15 eV above r²SCAN's, whose gap is 5.56 eV with the supercell's settings. Unless it is said below, a deep level stays put while those edges move, so its depth changes by that edge's shift.", "At the level (0/−1) the hole is localised on a single O (one with 1 Be, 1 Li and 2 Mg neighbours). Its energy is taken from the orbital that it empties, in the distorted cell with that orbital filled, since r²SCAN would spread it out, and moves with the valence-band top from r²SCAN to HSE06. It isn't known whether the defect can turn positive, since no starting structure put a second hole into the first one's distortion.", "At a charge of −1, it has 4 O at 1.83 to 1.90 Å, where Be had 4 O at 1.63 to 1.71 Å. At a charge of 0 the defect has the localised hole. 73% of its orbital is on one O, with 12% on another O nearby. The first O's bond to Be, of 1.57 Å, lengthens by 0.08 Å, its bond to Li, of 1.85 Å, lengthens by 0.23 Å, and its 2 bonds to Mg, of 1.90 Å, lengthen by 0.08 Å.", "At a charge of +1 it or the atoms near it can rearrange, but the best such structure that was found misses being stable by 0.12 eV where it comes nearest: it has 4 O at 1.76 to 2.15 Å, where Be had 4 O at 1.63 to 1.71 Å, and lies 0.6 Å off the site, and one O atom has moved 0.9 Å off its site, and two O have formed a bond of 1.52 Å.", "These energies put the crystal 103 meV per atom above its competing phases of other formulas, so it is taken as level with them, which narrows the chemical potentials' range or fixes them.", "At a charge of 0 the defect can capture an electron from the conduction-band bottom, which frees 4.50 eV. The atoms then move, by 1.6 amu^½ Å in mass-weighted distance, and give 1.34 eV to phonons, so the emission peaks at 3.15 eV. Of that relaxation, 0.39 eV is the correction for the cell's size, mostly for the ions' polarisation beyond it. The motion and its forces are only those within the cell. By the forces that set off that motion, the phonons' mean energy is 84 meV, and so the Huang–Rhys factor is 16. That makes the band 0.79 eV wide at half its height in the cold, and 0.82 eV at 300 K. The two states' parabolas cross 1.9 eV up, which is the classical barrier to capture without light. Any error in HSE06's gap passes into these energies. Stiff modes rule the phonons' mean energy, so the Huang–Rhys factor is a lower bound. In our tests in GaN, this method's emission peaks were 0.15 to 0.9 eV too low.", "By this method a hole also traps itself in the perfect crystal, by 0.82 eV, so no more than the rest of its depth binds it to the defect.", "O₂ is taken as no richer than at 1000 K and 1 bar, and all else is at 0 K. With the Fermi level less than 3.24 eV below the conduction-band bottom its energy is below zero, so it would form until it had pushed the Fermi level back. No growth is in equilibrium with so unstable a crystal. Its own atoms' chemical potentials are on average 0.10 eV higher than those that are used, and one element's may be many times that, which would shift the formation energies, but not the levels.", "Only the nearest neighbours are listed, so longer bonds may be left out. HSE06 often makes so wide a gap too narrow, by a few tenths of an eV or, in the widest, by over 2 eV, so levels may lie further from one edge or both than is given, and one just inside the true gap may be missed. The edges' error also passes into the formation energies of charged states, and of those with a shallow or localised carrier."]}, "run_times": {"this_property": ["Our DFT code, r²SCAN single point (16 atoms, 72 k-points): 13 s on 4 vCPUs (Intel Xeon).", "Our DFT code, HSE06 single point with band energies (16 atoms, 36 k-points, bands at 1 k-point): 20 s on 16 vCPUs (Intel Xeon).", "Our DFT code, r²SCAN single point with band energies (16 atoms, 180 k-points, bands at 4 k-points): 17 s on 4 vCPUs (Intel Xeon).", "Our DFT code, r²SCAN DFPT Γ-point phonons, permittivity and Born charges with their ground state (16 atoms, 72 k-points, further k-points of its own for the field's response): 23 s on 16 vCPUs (AMD EPYC).", "pydefect, finite-size charge corrections, 25 runs: 1 to 4 s each on 4 vCPUs (AMD EPYC), summing to 58 s.", "Its runs, timed or not, include those on the perfect crystal, and any on an element, but not those behind its hull of competing phases."]}}